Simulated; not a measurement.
{"formula": "Nb2MnFe5B2", "space_group": "P4/mbm", "property": "electric field gradients and quadrupole couplings", "method": {"name": "r²SCAN", "program": "dft", "known_error": "In our tests on 74 crystals, none a known magnet or with a U, 83 quadrupole couplings lay typically 10% from the measured ones, but small ones can be far off, and in four salts with nearly degenerate d orbitals Fe's Mössbauer splittings were mostly 1.6 to 3 times too large."}, "notes": ["The gradients are for atoms at rest. Vzz is the tensor's principal value of largest size. A coupling is the size of eQVzz/h, for the isotope's tabulated quadrupole moment Q (Stone, IAEA, INDC(NDS)-0833, 2021). A site's number counts its element's sites in the structure's order.", "The remaining notes are on the crystal's structure and ground state.", "r²SCAN puts the magnetic metals Cr, Fe and Co too low in energy beside many of their compounds, so one that has been made can seem unstable, most of all where that element is among its competing phases.", "r²SCAN can give a metal moments that are too large, or that the real one lacks, and can choose the wrong order."], "caution": "Some of these results are doubtful; see the notes after them.", "structure": {"cell": {"a": 8.539, "c": 3.034}, "sites": [["Nb", "4g", 0.1762, 0.6762, 0], ["Mn", "2a", 0, 0, 0], ["Fe", "2c", 0, 0.5, 0.5], ["Fe", "8j", 0.0671, 0.2181, 0.5], ["B", "4g", 0.3793, 0.8793, 0]], "relaxed_in": "r²SCAN", "starting_structure": "a calculated one from the Alexandria database"}, "values": {"sites": {"Nb": {"Vzz_1e21_V_per_m2": 3.58, "asymmetry": 0.77, "isotope": "93Nb", "quadrupole_coupling_size_MHz": 27.7, "highest_NQR_line_MHz": 4.38}, "Mn": {"Vzz_1e21_V_per_m2": -1.05, "asymmetry": 0.8, "isotope": "55Mn", "quadrupole_coupling_size_MHz": 8.41, "highest_NQR_line_MHz": 2.3}, "Fe1": {"Vzz_1e21_V_per_m2": -2.12, "asymmetry": 0.95}, "Fe2": {"Vzz_1e21_V_per_m2": 2.61, "asymmetry": 0.44}, "B": {"Vzz_1e21_V_per_m2": -0.29, "asymmetry": 0.28, "Vzz_axis": "along c", "isotope": "11B", "quadrupole_coupling_size_MHz": 0.282, "highest_NQR_line_MHz": 0.143}}}, "ground_state": {"method": "r²SCAN", "program": "dft", "energy_above_hull_meV_per_atom": 179, "magnetic_order": "antiferromagnetic"}, "notes_on_the_results": {"notes": ["By Löwdin's projections, B's p orbital along the axis of Vzz holds 0.97 electrons, and the two across it 0.96 each on average. These counts move charge from anions to cations, so they compare only between sites with like neighbours, and to about 0.03 electron. In our tests an imbalance of under 0.2 electron followed the gradient poorly.", "At Nb, Mn, Fe1 and Fe2, a coarser mesh of k-points may change the gradient by up to a quarter, or by 0.04 × 10²¹ V/m² where it is small.", "The gradients are those of the magnetic state, whose order, uneven filling of the orbitals or slight distortion can give a site a gradient or an asymmetry that the structure's symmetry forbids. Where it makes a site's atoms differ, the largest is given. Vzz runs from +2.20 to +2.61 at Fe2. An NQR line leaves out the hyperfine field of that order, which would split it.", "Where the asymmetry is near 1, Vzz's sign and axis say little.", "The remaining notes are on the crystal's structure and ground state.", "In its magnetic order, a distortion shifts atoms by up to 0.01 Å, which is averaged out in the structure that is given."]}, "run_times": {"this_property": ["r²SCAN single point with electric field gradients, 2 runs (20 atoms, spin-polarised): 80 s (400 k-points) and 6.1 min (864 k-points) on 16 vCPUs.", "r²SCAN single point (20 atoms, 400 k-points, spin-polarised): 4.6 min on 16 vCPUs (Intel Xeon).", "Together these used 3.2 vCPU-hours."]}}